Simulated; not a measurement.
{"formula": "Ca3Ru2O7", "space_group": "Cmc2_1", "property": "Raman spectrum", "method": {"name": "harmonic modes at Γ, from force constants by displacements in r²SCAN", "program": "The DFT code, with our own scripts for the modes and their symmetries", "known_error": "In our tests on 8 metals, half of 23 measured Raman lines were met within 2.1%, but three were 13 to 15% off; none of those crystals had an imaginary mode at Γ."}, "notes": ["Only a few kinds of bond are examined in naming a mode's motion, so it may also stretch others.", "The lines' areas aren't calculated.", "Scattering by magnons is left out.", "A negative frequency is an imaginary one.", "The k-points can move a metal's low modes far: in our tests a denser mesh raised one by half in one metal, and made a large imaginary one real in another.", "The remaining notes are on the crystal's structure and ground state.", "Without a U, r²SCAN can turn an insulating oxide or halide with moments into a metal.", "r²SCAN can give a metal moments that are too large, or that the real one lacks, and can choose the wrong order."], "caution": "Some of these results are doubtful; see the notes after them.", "values": {"lines_allowed_by_symmetry": 69, "strongest_line_cm-1": null, "strongest_line_percent_of_area": null, "strongest_line_efficiency_1e-9_per_cm_per_sr": null, "total_efficiency_1e-9_per_cm_per_sr": null, "lines": [{"frequency_cm-1": -395, "symmetry": "A2", "kinetic_energy_and_motion": "O 99%; stretches Ru–O"}, {"frequency_cm-1": 101, "symmetry": "A2", "kinetic_energy_and_motion": "Ru 54%, O 28%, Ca 19%"}, {"frequency_cm-1": 106, "symmetry": "B1", "kinetic_energy_and_motion": "Ru 54%, O 25%, Ca 21%"}, {"frequency_cm-1": 143, "symmetry": "A1", "kinetic_energy_and_motion": "Ca 74%"}, {"frequency_cm-1": 147, "symmetry": "B2", "kinetic_energy_and_motion": "Ca 85%"}, {"frequency_cm-1": 152, "symmetry": "A1", "kinetic_energy_and_motion": "Ca 70%, Ru 17%"}, {"frequency_cm-1": 161, "symmetry": "A2", "kinetic_energy_and_motion": "Ca 76%"}, {"frequency_cm-1": 163, "symmetry": "B2", "kinetic_energy_and_motion": "Ca 46%, Ru 32%, O 22%"}, {"frequency_cm-1": 173, "symmetry": "A1", "kinetic_energy_and_motion": "O 68%, Ca 31%"}, {"frequency_cm-1": 176, "symmetry": "A2", "kinetic_energy_and_motion": "Ca 74%, Ru 22%"}, {"frequency_cm-1": 178, "symmetry": "B1", "kinetic_energy_and_motion": "O 46%, Ca 41%"}, {"frequency_cm-1": 185, "symmetry": "B2", "kinetic_energy_and_motion": "Ca 55%, O 29%, Ru 16%"}, {"frequency_cm-1": 195, "symmetry": "A2", "kinetic_energy_and_motion": "Ru 52%, Ca 33%, O 15%"}, {"frequency_cm-1": 198, "symmetry": "B1", "kinetic_energy_and_motion": "Ca 68%, Ru 18%"}, {"frequency_cm-1": 199, "symmetry": "A1", "kinetic_energy_and_motion": "Ru 58%, O 29%"}, {"frequency_cm-1": 209, "symmetry": "B2", "kinetic_energy_and_motion": "Ca 47%, O 46%"}, {"frequency_cm-1": 214, "symmetry": "A2", "kinetic_energy_and_motion": "Ca 72%, Ru 19%"}, {"frequency_cm-1": 215, "symmetry": "A1", "kinetic_energy_and_motion": "Ca 61%, Ru 34%"}, {"frequency_cm-1": 217, "symmetry": "B2", "kinetic_energy_and_motion": "Ca 61%, O 22%, Ru 18%"}, {"frequency_cm-1": 217, "symmetry": "B1", "kinetic_energy_and_motion": "Ca 51%, O 47%"}, {"frequency_cm-1": 224, "symmetry": "B1", "kinetic_energy_and_motion": "Ca 64%, Ru 28%"}, {"frequency_cm-1": 225, "symmetry": "B2", "kinetic_energy_and_motion": "O 42%, Ca 36%, Ru 22%"}, {"frequency_cm-1": 232, "symmetry": "A1", "kinetic_energy_and_motion": "Ca 62%, O 30%"}, {"frequency_cm-1": 234, "symmetry": "A2", "kinetic_energy_and_motion": "O 63%, Ca 20%, Ru 17%"}, {"frequency_cm-1": 242, "symmetry": "B1", "kinetic_energy_and_motion": "Ca 56%, O 33%"}, {"frequency_cm-1": 247, "symmetry": "A1", "kinetic_energy_and_motion": "O 74%, Ca 24%"}, {"frequency_cm-1": 255, "symmetry": "A2", "kinetic_energy_and_motion": "Ca 45%, O 41%"}, {"frequency_cm-1": 259, "symmetry": "A2", "kinetic_energy_and_motion": "O 59%, Ca 23%, Ru 18%"}, {"frequency_cm-1": 267, "symmetry": "B2", "kinetic_energy_and_motion": "Ca 41%, Ru 37%, O 22%"}, {"frequency_cm-1": 269, "symmetry": "B1", "kinetic_energy_and_motion": "O 64%, Ru 26%"}, {"frequency_cm-1": 270, "symmetry": "A1", "kinetic_energy_and_motion": "O 45%, Ca 42%"}, {"frequency_cm-1": 279, "symmetry": "B2", "kinetic_energy_and_motion": "O 40%, Ru 35%, Ca 25%"}, {"frequency_cm-1": 282, "symmetry": "B2", "kinetic_energy_and_motion": "O 89%"}, {"frequency_cm-1": 283, "symmetry": "A1", "kinetic_energy_and_motion": "O 50%, Ca 36%"}, {"frequency_cm-1": 295, "symmetry": "B1", "kinetic_energy_and_motion": "O 70%, Ca 21%"}, {"frequency_cm-1": 304, "symmetry": "B2", "kinetic_energy_and_motion": "O 39%, Ca 36%, Ru 26%"}, {"frequency_cm-1": 305, "symmetry": "A1", "kinetic_energy_and_motion": "O 56%, Ca 27%, Ru 17%"}, {"frequency_cm-1": 310, "symmetry": "A2", "kinetic_energy_and_motion": "Ru 41%, O 41%, Ca 18%"}, {"frequency_cm-1": 311, "symmetry": "B1", "kinetic_energy_and_motion": "O 39%, Ru 37%, Ca 25%"}, {"frequency_cm-1": 322, "symmetry": "B1", "kinetic_energy_and_motion": "O 73%, Ru 21%"}, {"frequency_cm-1": 326, "symmetry": "A1", "kinetic_energy_and_motion": "O 64%, Ru 27%"}, {"frequency_cm-1": 329, "symmetry": "A2", "kinetic_energy_and_motion": "O 77%, Ru 21%"}, {"frequency_cm-1": 338, "symmetry": "B2", "kinetic_energy_and_motion": "O 87%"}, {"frequency_cm-1": 343, "symmetry": "A1", "kinetic_energy_and_motion": "O 81%"}, {"frequency_cm-1": 371, "symmetry": "A2", "kinetic_energy_and_motion": "O 90%"}, {"frequency_cm-1": 372, "symmetry": "B2", "kinetic_energy_and_motion": "O 72%, Ru 21%"}, {"frequency_cm-1": 379, "symmetry": "A2", "kinetic_energy_and_motion": "O 89%"}, {"frequency_cm-1": 382, "symmetry": "B2", "kinetic_energy_and_motion": "O 83%"}, {"frequency_cm-1": 391, "symmetry": "A1", "kinetic_energy_and_motion": "O 88%"}, {"frequency_cm-1": 391, "symmetry": "B1", "kinetic_energy_and_motion": "O 90%"}, {"frequency_cm-1": 403, "symmetry": "A2", "kinetic_energy_and_motion": "O 95%"}, {"frequency_cm-1": 405, "symmetry": "B2", "kinetic_energy_and_motion": "O 98%"}, {"frequency_cm-1": 406, "symmetry": "A1", "kinetic_energy_and_motion": "O 89%"}, {"frequency_cm-1": 410, "symmetry": "B2", "kinetic_energy_and_motion": "O 91%"}, {"frequency_cm-1": 417, "symmetry": "B1", "kinetic_energy_and_motion": "O 86%"}, {"frequency_cm-1": 426, "symmetry": "B2", "kinetic_energy_and_motion": "O 90%"}, {"frequency_cm-1": 456, "symmetry": "A1", "kinetic_energy_and_motion": "O 86%"}, {"frequency_cm-1": 488, "symmetry": "B1", "kinetic_energy_and_motion": "O 91%; stretches Ru–O"}, {"frequency_cm-1": 493, "symmetry": "A1", "kinetic_energy_and_motion": "O 100%; stretches Ru–O"}, {"frequency_cm-1": 521, "symmetry": "A2", "kinetic_energy_and_motion": "O 90%; stretches Ru–O"}, {"frequency_cm-1": 532, "symmetry": "B1", "kinetic_energy_and_motion": "O 93%; stretches Ru–O"}, {"frequency_cm-1": 538, "symmetry": "B2", "kinetic_energy_and_motion": "O 97%; stretches Ru–O"}, {"frequency_cm-1": 547, "symmetry": "A2", "kinetic_energy_and_motion": "O 94%; stretches Ru–O"}, {"frequency_cm-1": 559, "symmetry": "B2", "kinetic_energy_and_motion": "O 94%; stretches Ru–O"}, {"frequency_cm-1": 564, "symmetry": "A1", "kinetic_energy_and_motion": "O 94%; stretches Ru–O"}, {"frequency_cm-1": 570, "symmetry": "B1", "kinetic_energy_and_motion": "O 95%; stretches Ru–O"}, {"frequency_cm-1": 616, "symmetry": "B1", "kinetic_energy_and_motion": "O 99%; stretches Ru–O"}, {"frequency_cm-1": 623, "symmetry": "A2", "kinetic_energy_and_motion": "O 98%; stretches Ru–O"}, {"frequency_cm-1": 629, "symmetry": "A1", "kinetic_energy_and_motion": "O 89%; stretches Ru–O"}], "optical_modes_by_where_symmetry_allows_them": {"Raman": "17A2", "Raman and infrared": "18A1 + 16B1 + 18B2"}}, "structure": {"cell": {"a": 19.454, "b": 5.374, "c": 5.548}, "sites": [["Ca", "4a", 0, 0.2338, 0], ["Ca", "8b", 0.1884, 0.2431, 0.1151], ["Ru", "8b", 0.0988, 0.2526, 0.5595], ["O", "4a", 0, 0.338, 0.5803], ["O", "8b", 0.0806, 0.0519, 0.2602], ["O", "8b", 0.1169, 0.4504, 0.8542], ["O", "8b", 0.1987, 0.1794, 0.5382]], "relaxed_in": "r²SCAN", "starting_structure": "a calculated one from the Materials Project"}, "ground_state": {"method": "r²SCAN", "program": "dft", "energy_above_hull_meV_per_atom": 8, "magnetic_order": "ferromagnetic", "kind_of_order_is_decided_in_this_method": false}, "notes_on_the_results": {"notes": ["In frozen waves, with the same functional and other k-points, the mode nearest to the one at 395i cm⁻¹ lies at 101, so that frequency is doubtful.", "In r²SCAN the crystal has no gap, so any laser would be in resonance.", "An imaginary frequency means that in r²SCAN the crystal would distort along that vibration. Moving the atoms along the vibration at 395i cm⁻¹ would lower the space group to P2_1.", "A separate calculation of its harmonic spectrum, by frozen waves, found no imaginary mode at its own wavevectors. r²SCAN can invent an imaginary mode in a magnetic metal: in our test it gave a stable ferromagnet (hcp Co) a large one, in two programs.", "The remaining notes are on the crystal's structure and ground state.", "Learned potentials relaxed some other structures of this formula and put them higher, and DFT didn't calculate them, so one may still be lower.", "The magnetic order is undecided, since the lowest states are too close to rank with confidence.", "The ground state leaves out spin–orbit coupling, which is strong on Ru, and can change or remove the moments, and with them the order and any gap."]}, "run_times": {"this_property": ["r²SCAN finite-difference Γ-point phonons with their ground state (24 atoms, 336 k-points, spin-polarised): 2.0 h on 16 vCPUs (AMD EPYC)."]}}